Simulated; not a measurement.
{"step": "CCN* → C2* + N*", "face": "Al₃Ta(110)", "about": "Part of a survey of atoms and small clusters of C, B, Si and P, some with N or O, which a precursor or co-reactant might leave in the thermal atomic layer deposition of Al3Ta on itself. The slab was cut from the crystal at rev-vdW-DF2's lattice (a = 3.846, c = 8.550 Å), and is 8.1 Å thick, with its lowest 57% of atoms held and Al outermost. In rev-vdW-DF2 it had the lowest surface energy of 23 endings of 9 low-index faces that aren't polar, each in its smallest cell, at chemical potentials midway between those of the film's equilibria with its two neighbouring solids. In rev-vdW-DF2's tests of this slab with Cl, CO and an adatom, a finer k-mesh than the energies' moved an energy of adsorption by up to 0.01 eV (0.7%), a wider cell (where the site was the same) by 0.01 eV (0.6%), and more held layers by 0.04 eV (2.3%), where the percentages are of those energies' mean size.", "method": "Plane-wave PAW DFT in our DFT code. rev-vdW-DF2 made the structures and vibrations, from starts that learned potentials proposed, and r²SCAN+rVV10, optB88-vdW and RPBE are single points on those structures. optB88-vdW is close kin to rev-vdW-DF2, so their agreement shows little, and RPBE has no dispersion, so it binds large fragments too weakly. A star marks what is adsorbed. Each fragment is alone in its cell on a clean face, where a film that grows is crowded and rough. Energies are electronic, with no zero-point energy unless they say so. The slab is Al66Ta18, with its lowest 48 atoms held, in a cell of 1.40 nm² by 22.5 Å, with a dipole correction. Its k-mesh is 2×2 shifted for structures and 3×3 for energies, which are extrapolated from a Gaussian smearing of 0.2 eV. Each energy had a search for lower electronic states. rev-vdW-DF2's also tested for a magnet, and the other methods have spin only where it found one. Wavenumbers are with the slab held still, so by the reduced mass the stretch of a bond to one of its atoms is too low, by up to about half where that atom is much the lighter. Reactants and products are each at their lowest found, and apart, from runs that aren't among those timed here. Atoms count as bonded within 1.22 times the sum of their covalent radii plus 0.1 Å, and hollows of different stacking aren't told apart.", "search": "The learned potential PET-MAD began 18 scans and 40 guesses with the bonds half made, and refined the lowest, which it also tried at 24 other places. Another learned potential climbed from 32 copies of the lowest tops. DFT tried 3 of the lowest paths, and a lower one may exist. Moves between sites and conformers are taken to be faster than the step. One calculator jumped between all these structures, which is the likely cause of any warning on its trajectory's energy.", "known_errors": ["Against 15 barriers of small molecules on Ru, Rh, Ir and NiAl, derived from measurements (three are those of functionals that match molecular beams, one of them RPBE), the mean absolute error was 0.41 eV (46% of the mean size) in rev-vdW-DF2, 0.50 (55%) in r²SCAN+rVV10, 0.35 (39%) in optB88-vdW and 0.16 (18%) in RPBE. On average rev-vdW-DF2 put the 7 from the gas 0.56 eV (77%) too low, the 5 splittings on the surface 0.29 eV (31%) too low and the 3 recombinations 0.28 eV (22%) too high. In rev-vdW-DF2, 29 differences between them of over 0.2 eV (0.87 on average) were 58% off, and 86% had the right sign. So rev-vdW-DF2 missed our pass mark (0.2 eV and 25%, with differences under 50% off and 85% right in sign). RPBE met it. Trends between faces are barely tested. No measured case had a halogen, a precursor or a large ligand, or was on Mo or a silicide.", "No measured case had B, Si, P, a bare cluster or a C–C scission, and the error in an energy of formation grows with each atom.", "A random 162 steps were searched again on PET-MAD alone, about three times as hard and from another seed. In rev-vdW-DF2 its top was over 0.1 eV lower (about 14% of a typical barrier) in 24, and that much higher in 11. Only 10 of the lower ones were converged saddles that lead to the products, and those were at most 0.5 eV lower.", "As a test of the program alone, VASP made r²SCAN+rVV10 single points on the same structures for 1099 steps of smaller fragments without spin. Its barriers differed from our DFT code's by a mean 0.004 eV (0.6% of their mean size), and by at most 0.03."], "outcome": "The top is a saddle that was converged on DFT's forces, with a negative curvature along its mode. DFT relaxations from its two sides gave the structures before and after it. Those could stop at 0.05 eV/Å, so either may be a shelf and no true minimum.", "top_above_the_reactants_eV": {"rev-vdW-DF2": 1.42, "r²SCAN+rVV10": 1.46, "optB88-vdW": 1.41, "RPBE": 1.55, "range": "0.14 eV, 10% of their mean size (0.05 eV without RPBE)"}, "reaction_energy_eV": {"rev-vdW-DF2": 0.35, "r²SCAN+rVV10": 0.44, "optB88-vdW": 0.31, "RPBE": 0.57, "range": "0.26 eV, 62% of their mean size (0.13 eV without RPBE)", "signs": "agree"}, "rates": {"about": "By transition-state theory, at kT/h over the highest in free energy of the top and the two sides, with no tunnelling, diffusion or count of equivalent paths. Where two fragments meet, a constant is per site, and is to be multiplied by both coverages. The adsorbate's atoms vibrate harmonically on a rigid slab, with imaginary modes and those under 50 cm⁻¹ raised to that, which understates the entropy of what is loosely bound.", "°C": [200, 300, 400], "forward": {"rev-vdW-DF2_zero_point_change_to_the_top_eV": -0.08, "rev-vdW-DF2_prefactor_over_the_top_at_300_°C_per_s": "4.1e+12", "log10_rate_constant_per_s": {"rev-vdW-DF2": [-1.7, 0.8, 2.6], "r²SCAN+rVV10": [-2.1, 0.5, 2.3], "optB88-vdW": [-1.6, 0.9, 2.7], "RPBE": [-3.1, -0.3, 1.6], "range": [1.5, 1.2, 1.1], "range_without_RPBE": [0.5, 0.4, 0.4]}}, "backward": {"rev-vdW-DF2_zero_point_change_to_the_top_eV": -0.01, "rev-vdW-DF2_prefactor_over_the_top_at_300_°C_per_s": "7.2e+12", "log10_rate_constant_per_s": {"rev-vdW-DF2": [1.5, 3.5, 4.9], "r²SCAN+rVV10": [2.0, 4.0, 5.3], "optB88-vdW": [1.2, 3.2, 4.7], "RPBE": [2.5, 4.3, 5.6], "range": [1.3, 1.1, 0.9], "range_without_RPBE": [0.8, 0.8, 0.6]}}}, "in_rev-vdW-DF2": {"apart": {"CCN*": "C to 2 Al and 1 Ta; C to 1 Al; N to 1 Al", "C2*": "C to 2 Al and 1 Ta (×2)", "N*": "N to 2 Al and 1 Ta"}, "along_the_path": {"before": {"eV_against_the_top_on_the_structures_mesh": -1.43, "parting_C2–N3_Å": 1.28, "bonded": "C to 2 Al and 1 Ta; C to 1 Ta; N to 2 Al and 1 Ta"}, "top": {"eV_against_the_top_on_the_structures_mesh": 0.0, "parting_C2–N3_Å": 1.86, "bonded": "C to 2 Al; C to 2 Al and 1 Ta; N to 2 Al and 1 Ta"}, "after": {"eV_against_the_top_on_the_structures_mesh": -0.42, "parting_C2–N3_Å": 2.62, "bonded": "C to 2 Al; C to 2 Al and 1 Ta; N to 2 Al and 1 Ta"}}, "at_the_top": {"bonds_to_the_slab_Å": {"C1–Al(s)": [2.06, 2.06], "C2–Ta(s)": [2.11], "C2–Al(s)": [2.18, 2.18], "N3–Al(s)": [1.86, 1.86], "N3–Ta(s)": [2.38]}, "own_bonds_Å": {"C1–C2": 1.33, "C2–N3": 1.86}, "bader_charge_e": -3.57, "bader_charges_e": {"C1": -0.96, "C2": -0.84, "N3": -1.76}, "work_function_eV": {"clean": 4.01, "with_it": 4.5}, "d_band_centre_of_the_bonded_atoms_when_clean_eV": 0.47, "largest_move_of_a_slab_atom_Å": 0.22, "wavenumbers_cm-1": "404i 301 351 380 402 414 548 604 1411", "structure_Å": "C1 0.00 0.00 1.55; C2 0.00 -1.00 0.69; N3 0.00 -2.86 0.80; Al(s) -1.43 0.56 0.18; Al(s) 1.43 0.56 0.18; Ta(s) 0.00 -1.72 -1.30; Al(s) 1.46 -3.79 0.11; Al(s) -1.46 -3.79 0.11"}}, "run_times": ["a search for a fragment's poses with the learned potential PET-MAD (87 atoms): 436 s on 16 vCPUs (AMD EPYC).", "a search for a step's saddles with the learned potential PET-MAD (87 atoms): 396 s on 16 vCPUs (AMD EPYC).", "rev-vdW-DF2 search for a saddle and its ends in our DFT code, with the learned potential PET-MAD choosing the steps, 2 runs (87 atoms): 502 to 2,168 s each on 16 vCPUs (AMD EPYC, Intel Xeon).", "rev-vdW-DF2 relaxation of a slab in our DFT code (84 atoms): 35 s on 16 vCPUs (AMD EPYC).", "rev-vdW-DF2 single point on a slab in our DFT code, with a search for lower electronic states, 3 runs (84 to 87 atoms): 15 to 252 s each on 16 vCPUs (AMD EPYC, Intel Xeon).", "r²SCAN+rVV10 single point on a slab in our DFT code, with a search for lower electronic states, 2 runs (84 to 87 atoms): 89 to 124 s each on 16 vCPUs (AMD EPYC).", "optB88-vdW single point on a slab in our DFT code, with a search for lower electronic states, 2 runs (84 to 87 atoms): 43 to 141 s each on 16 vCPUs (AMD EPYC, Intel Xeon).", "RPBE single point on a slab in our DFT code, with a search for lower electronic states, 2 runs (84 to 87 atoms): 25 to 52 s each on 16 vCPUs (AMD EPYC, Intel Xeon).", "searches for saddles and their ends with a learned potential, and not DFT (87 atoms): 5 s on one shared H100.", "rev-vdW-DF2 force constants of an adsorbate by finite differences in our DFT code (87 atoms): 273 s on 16 vCPUs (AMD EPYC)."]}